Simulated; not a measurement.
{"formula": "CaSnTeO6", "space_group": "P312", "property": "refractive index and optical absorption", "method": {"name": "r²SCAN by independent particles, moved to HSE06's gap, without excitons, local fields, phonons or spin–orbit coupling", "program": "dft", "known_error": "In our tests on 54 crystals with direct gaps over 1.2 eV, it missed the refractive index measured below the gap by 3% on average, while Abbe numbers were about a quarter too high, and absorption near the edge was often only half the measured."}, "notes": ["If p, d or f levels of Te form a band edge, spin–orbit coupling mixes them, which can brighten a weak or forbidden transition, though not one that parity forbids.", "The remaining notes are on the crystal's structure and ground state.", "The gap in r²SCAN is typically 20 to 30% too narrow, by our tests."], "values": {"refractive_index_at_long_wavelengths": 1.81, "electronic_permittivity": 3.28, "refractive_index_at_589_nm": 1.84, "refractive_index_at_589_nm_by_polarisation": {"across c": 1.86, "along c": 1.79}, "birefringence_at_long_wavelengths": 0.061, "birefringence_at_589_nm": 0.064, "abbe_number": 45, "onset_of_direct_absorption_at_1_per_μm_eV": 4.96, "onset_above_band_gap_eV": 0.37, "onset_of_direct_absorption_at_10_per_μm_eV": 5.69, "direct_absorption_at_589_nm_per_μm": 0, "efficiency_of_an_ideal_solar_cell_0.5_μm_thick_by_direct_absorption_percent": 0.0}, "structure": {"cell": {"a": 5.282, "c": 5.007}, "sites": [["Ca", "1a", 0, 0, 0], ["Sn", "1d", "1/3", "2/3", 0.5], ["Te", "1f", "2/3", "1/3", 0.5], ["O", "6l", 0.3762, 0.0187, 0.7169]], "relaxed_in": "r²SCAN", "starting_structure": "a calculated one, made by putting other elements into a structure from the Materials Project or the Crystallography Open Database and relaxing it with the learned potential PET-OMat"}, "ground_state": {"method": "r²SCAN", "program": "dft", "energy_above_hull_meV_per_atom": 0, "magnetic_order": "none"}, "notes_on_the_results": {"notes": ["Every transition is moved up by 1.10 eV, which makes the least direct gap 4.85 eV, as in HSE06. The band gap in HSE06 is 4.58 eV, and without phonons nothing is absorbed between the two.", "The transition across r²SCAN's least direct gap, at Γ, is weak: its Kane energy 2|p|²/m is 0.42 eV, as a mean over polarisations (0.63 across c and 0.00 along c). That is summed over the 2 transitions within about 0.03 eV of the lowest. The first transition at that point whose mean Kane energy is 1 eV or more lies 0.13 eV higher.", "The polarisations' onsets lie close together: their spread, from where one reaches 1 per μm to where all do, is 0.07 eV.", "Up to 12 eV, the mean ε₂, smoothed, has peaks of 1.7 at 6.8 eV and 7.0 at 10.7 eV.", "The onsets share the error of HSE06's gap. In our tests on crystals other than halides to which it gave 4 to 6 eV, HSE06 missed 14 measured band gaps by 0.4 eV on average, nearly always too narrow, and 28 edges of absorption by as much, either way."]}, "run_times": {"this_property": ["HSE06 single point with band energies (9 atoms, 4×4×4 k-mesh, bands at 1 k-point): 16 s on 16 vCPUs (AMD EPYC).", "r²SCAN single point with independent-particle optics, 2 runs (9 atoms, 150 k-points): 12 s (1 k-point for the optics, 21 empty bands) and 2.4 min (32 empty bands) on 4 vCPUs (AMD EPYC).", "Together these used 15 vCPU-minutes."]}}